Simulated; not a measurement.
{"film": "amorphous Ga₂O₃", "defect": "an oxygen vacancy", "method": "Plane-wave PAW DFT in VASP 6.6.1, with the potentials In_d, Ga_d_GW, Zn, O and H, at 450 eV, in a periodic amorphous cell of about 72 metal atoms, made self-consistent at the one k-point (¼, ¼, ¼). Each run begins with a rough one in PBEsol, which in a charged cell gives a BRMIX warning, as it starts from neutral atoms. Every run is a single point at a structure that r²SCAN relaxed in our DFT code, in a cell that a learned potential had quenched. A defect's structure is a minimum from a search about one site. It needn't be the lowest there, nor its charge the stable one. The cell has one defect for about 100 O, and a uniform background cancels any charge. Its O are matched to the perfect film's by the least movement, which also names any vacant site, and a distance from the defect is from the nearest of that site and its H. r²SCAN and LAK are meta-GGAs, and HSE06 is a screened hybrid. A quadrupole coupling, as NMR sees it, is C_Q = eQV_zz/h, where V_zz is the largest principal value in size of the electric field gradient at the nucleus, with the atoms at rest and no spin. η is that tensor's asymmetry, from 0 to 1, and near 1 the sign of C_Q means little. Q is 2.85783 for ²H, −25.58 for ¹⁷O, 772 for ¹¹⁵In, 107 for ⁷¹Ga and 122 for ⁶⁷Zn, in mb (Pyykkö, Mol. Phys. 116, 1328, 2018), the last good to 8%. The cores are frozen, so their polarisation is left out. The atoms described are any H, any hydroxyl's O, the nearest metal to any H on metal and, where electrons are trapped, the nearby metal or pair of metals whose spheres gain most s electrons in r²SCAN. Beside an H, those must also match the metals that hold the electrons in our DFT code. If that leaves no O or no metal, the most changed one is added, which is that within 4 Å whose 1s level the defect moves most, up or down. In, Ga and Zn count as bonded to O within 2.65, 2.35 and 2.5 Å, and to H within 2.45, 2.2 and 2.25, and H to O within 1.3.", "film's_making": "The film is modelled by 8 cubic, periodic and stoichiometric cells of 180 atoms, with no surface and no hydrogen of their own. A learned potential cooled each from a melt, at 10 K/ps from 1,900 to 700 K, at no pressure. r²SCAN relaxed the cells to zero pressure, though a cube keeps a shear stress of about 1 GPa, and aged them: it put a vacancy (neutral, and +2) or a proton at each O, or a hydride beside each metal atom, relaxed, undid that and relaxed again, and kept any form that was over 0.04 eV lower with no O–O or metal–metal bond. A wider search can still find lower ones. A sputtered or ALD film isn't made so, and its structure may differ.", "known_errors": "Against PySCF's r²SCAN with all electrons in 11 small molecules, the gradients at In, Ga and Zn were on average 10 to 12% too small with the usual potentials, and 2 to 4% with semicore ones, which free the next s and p shells. With either they were about 4% too small at O, and 3% too large at H. In four cells of amorphous InGaZnO₄, semicore potentials raised In's by 10%, Ga's by 9% and Zn's by 4%. No value here is corrected for that. In five defects' cells with the usual potentials, a cutoff of 600 eV or four k-points moved an element's in r²SCAN by under 1% on average. No larger cell was tried, and no second code has repeated a film.", "lab_check": "Against seven measured couplings of Zn, Ga and O in crystalline oxides and hydroxides, r²SCAN's median miss was 20%, which misses our bar of 15%, LAK's 20% and HSE06's 18%. r²SCAN's were 20 to 26% too small at three Ga, 43% at the one Zn, and up to 17% too large at three O. With semicore potentials, which we tried afterwards, its median miss was 18%. We found none at In or H, or in a film.", "series": "Quadrupole couplings: oxygen vacancies in amorphous Ga₂O₃", "cell": {"name": "cell 4, site 104", "atoms_with_no_defect": "Ga72 O108", "side_Å": 12.82, "film's_density_g/cm³": 5.26}, "charge": "0", "metals_about_the_vacant_site_in_the_perfect_film": "Ga3", "atoms_within_4_Å_of_the_defect_or_described_below,_by_their_numbers_in_this_cell,_xyz_in_Å": "the vacant site: 0.00 0.00 0.00; Ga 65: 0.11 1.56 0.29; Ga 32: -0.87 -0.53 1.24; Ga 26: 1.08 -1.36 -0.85; O 94: -0.23 -2.17 0.41; O 80: 0.88 -0.31 -2.44; O 158: -0.20 2.19 -1.54; O 83: 1.94 2.11 0.40; O 129: 2.22 -0.81 1.76; O 77: -1.59 -1.56 -2.05; O 147: -2.68 -0.89 1.18; O 138: 2.83 -0.80 -0.85; O 154: 0.73 1.32 2.74; O 116: -0.33 -1.36 2.91; O 86: -0.78 2.92 1.18; Ga 52: 2.93 0.85 1.40; O 117: 0.82 -3.01 -1.59; Ga 50: -1.10 -3.14 -1.23; O 156: -3.14 1.28 -1.05; Ga 18: -3.00 -0.34 -1.99; Ga 54: 1.12 -0.32 3.48; Ga 21: -0.57 -0.86 -3.52; Ga 71: -2.00 2.60 -1.85; Ga 36: 0.01 -3.28 2.03; Ga 51: 2.94 -0.09 -2.57; Ga 40: 0.99 2.32 -3.02; O 144: -2.08 0.53 -3.37", "about_this_form": ["The perfect film here is a lower form of the cell, to which the search for this defect led."], "nuclei": [{"nucleus": "¹⁷O of atom 94", "is": "the most changed O within 4 Å", "neighbours_(and_how_many_O_each_metal_has)": "Ga at 1.95 Å (3 O), Ga at 1.97 Å (5 O), Ga at 2.00 Å (4 O), Ga at 2.10 Å (5 O)", "from_the_defect_Å": 2.22, "in_the_perfect_film": "Ga at 1.86 Å (5 O), Ga at 1.88 Å (4 O), Ga at 1.90 Å (5 O)", "moved_from_there_Å": 0.54, "in_the_perfect_film_in_r²SCAN": {"C_Q_MHz": 5.88, "η": 0.32}, "C_Q_MHz": {"r²SCAN": -3.36, "LAK": -3.27, "HSE06": -3.4}, "η": {"r²SCAN": 0.39, "LAK": 0.38, "HSE06": 0.4}}, {"nucleus": "⁷¹Ga of atom 32", "is": "a metal with a share of the trapped electrons", "neighbours": "O at 1.84, 1.94 and 1.95 Å; nearest metal Ga at 2.49 Å", "from_the_defect_Å": 1.6, "in_the_perfect_film": "O at 1.81, 1.82, 1.86 and 1.88 Å; nearest metal Ga at 2.78 Å", "moved_from_there_Å": 0.47, "s_electrons_gained_in_r²SCAN": 0.09, "in_the_perfect_film_in_r²SCAN": {"C_Q_MHz": 19.2, "η": 0.29}, "C_Q_MHz": {"r²SCAN": -23.8, "LAK": -25.2, "HSE06": -24.9}, "η": {"r²SCAN": 0.94, "LAK": 0.89, "HSE06": 0.93}}, {"nucleus": "⁷¹Ga of atom 65", "is": "a metal with a share of the trapped electrons", "neighbours": "O at 1.86, 1.92 and 1.96 Å; nearest metal Ga at 2.49 Å", "from_the_defect_Å": 1.59, "in_the_perfect_film": "O at 1.82, 1.84, 1.87, 1.93 and 2.29 Å; nearest metal Ga at 2.94 Å", "moved_from_there_Å": 0.27, "s_electrons_gained_in_r²SCAN": 0.09, "in_the_perfect_film_in_r²SCAN": {"C_Q_MHz": -16.1, "η": 0.92}, "C_Q_MHz": {"r²SCAN": -20.1, "LAK": -21.4, "HSE06": -20.8}, "η": {"r²SCAN": 0.61, "LAK": 0.58, "HSE06": 0.61}}], "other_atoms_within_4_Å": {"columns": "the atom (and its neighbours), its distance from the defect in Å, C_Q in MHz in the perfect film in r²SCAN, the same here in r²SCAN, LAK and HSE06, and η here in r²SCAN", "rows": ["Ga 26 (4 O) 1.94 -11.4 -22.1 -22.3 -23.0 0.29", "O 80 (Ga3) 2.61 4.14 4.64 4.45 4.76 0.53", "O 158 (Ga3) 2.69 6.68 6.66 6.31 6.86 0.31", "O 83 (Ga3) 2.90 5.86 6.23 5.88 6.37 0.31", "O 129 (Ga3) 2.94 5.19 4.16 3.98 4.30 0.91", "O 77 (Ga3) 3.03 5.30 5.00 4.68 5.22 0.56", "O 147 (Ga3) 3.06 4.36 4.40 4.10 4.56 0.51", "O 138 (Ga3) 3.06 4.87 4.92 4.67 5.09 0.72", "O 154 (Ga2, was Ga3) 3.13 -4.26 -5.45 -5.21 -5.64 0.38", "O 116 (Ga4) 3.22 2.73 2.23 2.13 2.31 0.46", "O 86 (Ga3) 3.25 4.81 5.27 4.93 5.47 0.10", "Ga 52 (4 O) 3.36 -11.6 -8.6 -8.8 -8.9 0.83", "O 117 (Ga3) 3.50 5.53 5.34 5.10 5.49 0.44", "Ga 50 (5 O) 3.55 -11.4 16.7 16.7 17.3 0.19", "O 156 (Ga3) 3.55 5.59 5.42 5.07 5.58 0.12", "Ga 18 (4 O) 3.61 21.2 19.7 19.8 20.5 0.38", "Ga 54 (5 O) 3.67 -14.1 -15.1 -15.2 -15.7 0.77", "Ga 21 (5 O, was 4 O) 3.67 30.1 -33.3 -33.4 -34.6 0.67", "Ga 71 (4 O) 3.76 9.3 9.2 9.4 9.6 0.74", "Ga 36 (5 O) 3.86 18.9 25.3 25.3 25.9 0.61", "Ga 51 (5 O, was 4 O) 3.90 -22.3 20.5 20.7 21.1 0.95", "Ga 40 (4 O, was 5 O) 3.93 -5.0 -6.9 -6.9 -7.0 0.81", "O 144 (Ga3) 3.99 2.81 2.72 2.64 2.77 0.94"]}, "run_times": ["r²SCAN ground state, with core levels and field gradients, in VASP, 2 runs (179 to 180 atoms): 549 to 556 s each on 16 vCPUs (AMD EPYC).", "LAK ground state, with core levels and field gradients, in VASP (179 atoms): 799 s on 16 vCPUs (Intel Xeon).", "HSE06 ground state, with core levels and field gradients, in VASP (179 atoms): 4,112 s on 16 vCPUs (AMD EPYC)."]}